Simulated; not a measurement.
{"formula": "Sc3InC", "space_group": "Pm-3m", "property": "plasma frequency and Fermi velocity", "method": {"name": "r²SCAN", "program": "The DFT code and BoltzTraP2 26.3.1", "known_error": "In our tests on 28 metals, its plasma frequencies missed the measured ones by 13% in the median and were mostly too high, most of all in the magnets Fe and FeSn, at 1.7 and 2.6 times the measured."}, "notes": ["BoltzTraP2 interpolated the bands from 1300 irreducible k-points. The sums over the Fermi surface are at 300 K, without spin–orbit coupling. The plasma frequency is Drude's, unscreened. All electrons are taken to have one mean free path λ, which isn't calculated. Correlations that make electrons heavier are left out."], "caution": "Some of these results are doubtful; see the notes after them.", "structure": {"cell": {"a": 4.543}, "sites": [["Sc", "3c", 0, 0.5, 0.5], ["In", "1a", 0, 0, 0], ["C", "1b", 0.5, 0.5, 0.5]], "relaxed_in": "r²SCAN", "starting_structure": "a calculated one from the Materials Project"}, "values": {"plasma_frequency_eV": 0.74, "rms_fermi_velocity_1e5_m_per_s": 2.47, "resistivity_times_mean_free_path_1e-16_ohm_m2": 228}, "ground_state": {"method": "r²SCAN", "program": "dft", "energy_above_hull_meV_per_atom": 0, "magnetic_order": "none"}, "notes_on_the_results": {"notes": ["In this method it has few carriers, whose number rests on a slight overlap of the bands, so these figures are only rough."]}, "run_times": {"this_property": ["r²SCAN single point with band energies, 7 runs (5 atoms, 500 k-points): from 3 s (bands at 44 k-points) to 9 s (bands at 320 k-points) on 4 vCPUs (AMD EPYC), summing to 47 s.", "r²SCAN single point with band energies, 2 runs (5 atoms, 500 k-points): 4 s (bands at 506 k-points) and 10 s (bands at 1,300 k-points) on 16 vCPUs (AMD EPYC).", "BoltzTraP2, band interpolation and Boltzmann transport, 5 runs (5 atoms, 5 bands): from 3 s (44 irreducible k-points) to 26 s (1,300 irreducible k-points) on 4 vCPUs (Intel Xeon), summing to 45 s.", "Together these used 9.9 vCPU-minutes."]}}